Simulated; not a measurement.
{"formula": "Hf3Pd", "space_group": "P4/mmm", "property": "orbital make-up of the electronic states", "method": {"name": "r²SCAN, with Löwdin's projections of the states", "program": "our DFT code", "known_error": "In our tests on 61 crystals, our DFT code and VASP agreed within 0.05 eV on a centre and 1 point on a share nine times in ten, but another choice of orbitals often changes a share by 10 to 60% of itself, and typically moves a centre by 0.1 eV, or by 0.3 for an early metal's d and 0.7 for a metal's p."}, "notes": ["Our DFT code projects the states on free atoms' orbitals, made orthogonal by Löwdin's method, and our own script averages over energy, so counts and shares are approximate.", "A shell's centre is the mean energy of the middle 80% of its filled states, over all its element's atoms, and its marks are the means around their 10% and 90% points. Its count includes its share of the bonds, so a formally empty shell has one too.", "Energies are from the Fermi level, and states are counted down to −12 eV, or −17 for Hf 5d. A shell may have gaps between its marks, so its centre is a mean and needn't be a level. Weight in a distant band can pull a mark far out, and the centre too.", "Densities of states are of both spins, and are converged to about 5%, except beside narrow peaks and in dips. Those at the Fermi level are averaged over about 0.1 eV, so beside a steep edge they take in its tail.", "The rest of the states lies in shells that aren't named, such as most elements' outer s, or in no orbital, as between the atoms. Most metals' empty p shells aren't projected on, so their neighbours' counts and shares take in part of that weight.", "These states are calculated without spin–orbit coupling, which would split Hf 5d."], "values": {"filled_shells": {"Hf 5d": {"electrons_per_atom": 3.0, "centre_eV": -1.69, "lower_mark_eV": -4.3, "upper_mark_eV": -0.3}, "Pd 4d": {"electrons_per_atom": 9.2, "centre_eV": -3.89, "lower_mark_eV": -4.8, "upper_mark_eV": -2.2}}, "states_at_the_fermi_level_per_eV_per_atom": 0.87, "mean_states_per_eV_per_atom_in_ranges_from_the_fermi_level": {"−1.5 to 0 eV": 1.01, "−0.3 to 0 eV": 1.02, "0 to 0.3 eV": 0.88, "0 to 1.5 eV": 0.79}, "shares_at_the_fermi_level_percent": {"Hf 5d": 75, "Pd 4d": 8, "the rest": 17}, "states_at_the_fermi_level_per_eV_per_atom_of_its_element": {"Hf 5d": 0.88, "Pd 4d": 0.28}}, "structure": {"cell": {"a": 3.232, "c": 7.633}, "sites": [["Hf", "1a", 0, 0, 0], ["Hf", "2h", 0.5, 0.5, 0.2725], ["Pd", "1b", 0, 0, 0.5]], "relaxed_in": "r²SCAN", "starting_structure": "a calculated one from the Alexandria database"}, "ground_state": {"method": "r²SCAN", "program": "our DFT code", "energy_above_hull_meV_per_atom": 42, "magnetic_order": "none"}, "notes_on_the_results": {"notes": ["Within 1.5 eV of the Fermi level the density of states, per eV and atom and averaged over about 0.1 eV, is highest (1.23) at −1.00 eV. It stays above half of that from −1.83 to +0.68 eV, which reaches beyond those 1.5 eV. Within 1.5 eV of the Fermi level it is lowest (0.54) at +0.85 eV."]}, "run_times": {"this_property": ["Our DFT code, r²SCAN single point with density of states (4 atoms, 605 k-points, 3,600-point k-mesh for the density of states): 27 s on 4 vCPUs (AMD EPYC)."]}}